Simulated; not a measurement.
{"formula": "CdSnGeBr6", "space_group": "P-31c", "property": "relaxed structure and formation energy", "method": {"name": "r²SCAN+rVV10", "program": "dft"}, "notes": ["A learned potential took the relaxation's first steps, and DFT finished it. No distortion of lower symmetry was looked for, except any that an order of spins or orbitals brings, so the crystal may be unstable against one.", "The values with spin–orbit coupling rest on a further run, with no atom moved. All the others leave it out.", "The hull is built from a list of measured and predicted phases of these elements, in the same method. Most of those were relaxed by a learned potential and then loosely by DFT, which in a few left the potential's cell as it was.", "Our list of phases has no other structure of this formula, so none was compared.", "The gap of a halide in r²SCAN+rVV10 is typically 25 to 35% too narrow, by our tests.", "With spin–orbit coupling a gap in r²SCAN+rVV10 is usually too narrow, so it needn't be nearer the real one than the gap without."], "values": {"formation_energy_eV_per_atom": -0.771, "energy_above_hull_meV_per_atom": 43, "cohesive_energy_eV_per_atom": 2.74, "band_gap_eV": 2.04, "gap_is_direct": false, "least_direct_gap_eV": 2.11, "density_g_per_cm3": 4.7, "volume_Å3_per_atom": 30.76, "magnetic_order": "none", "formation_energy_with_spin_orbit_eV_per_atom": -0.764, "band_gap_with_spin_orbit_eV": 1.92, "least_direct_gap_with_spin_orbit_eV": 1.92, "dimensions_of_bonding": 3, "is_polar": false, "nearest_neighbours_Å": {"Cd–Br": 2.77, "Ge–Br": 2.79, "Sn–Br": 2.97}, "neighbours": {"Cd": "6 Br at 2.77 Å [CdBr₆ octahedron, angles 87 to 93°]", "Sn": "6 Br at 2.97 Å [SnBr₆ octahedron]", "Ge": "6 Br at 2.79 Å [GeBr₆ octahedron, angles 86 to 93°]", "Br": "1 Cd at 2.77 Å, 1 Ge at 2.79 Å and 1 Sn at 2.97 Å"}, "lowest_mixture_of_other_formulas": [{"formula": "CdBr2", "space_group": "P6_3mc", "share_of_atoms": 0.333, "formation_energy_eV_per_atom": -1.048, "structure_is_from": "the Materials Project"}, {"formula": "GeBr2", "space_group": "P2_1/c", "share_of_atoms": 0.333, "formation_energy_eV_per_atom": -0.563, "structure_is_from": "the Materials Project"}, {"formula": "SnBr2", "space_group": "Pnma", "share_of_atoms": 0.333, "formation_energy_eV_per_atom": -0.832, "structure_is_from": "the Materials Project"}], "energy_above_that_mixture_meV_per_atom": 43}, "structure": {"cell": {"a": 7.008, "c": 13.017}, "sites": [["Cd", "2c", "1/3", "2/3", 0.25], ["Sn", "2b", 0, 0, 0], ["Ge", "2d", "2/3", "1/3", 0.25], ["Br", "12i", 0.0021, 0.3524, 0.127]], "relaxed_in": "r²SCAN+rVV10", "before_relaxation": {"source": "a calculated one from the Alexandria database", "space_group": "P-31c", "cell": {"a": 7.135, "c": 13.231}, "sites": [["Cd", "2c", "1/3", "2/3", 0.25], ["Sn", "2b", 0, 0, 0], ["Ge", "2d", "2/3", "1/3", 0.25], ["Br", "12i", 0.0011, 0.35, 0.1286]]}}, "notes_on_the_results": {"notes": ["Through its 6 Br, Cd shares edges with 3 Ge, and corners with 6 Sn. Through its 6 Br, Sn shares corners with 6 Cd and 6 Ge. Through its 6 Br, Ge shares edges with 3 Cd, and corners with 6 Sn.", "The formation energy is relative to hcp Cd, grey Sn, diamond Ge and solid Br₂.", "No moments survive from a start with parallel spins.", "The band gap is indirect, from Γ to M. The least direct gap lies at Γ."], "on_the_method": {"known_error": "On compounds with a large volume per atom in our tests, it missed measured formation enthalpies by 0.06 eV per atom and volumes by 1.7% on average. Its competing phases and elements may have used any of our builds. Put on one zero, their energies agreed within 0.13 meV per atom in nine of ten, but about one magnetic run in fifty ended in another state."}}, "run_times": {"relaxation_and_ground_state": ["The learned potential PET-MAD, first guess at the structure, which DFT may not use (18 atoms): 9 s on 4 vCPUs (AMD EPYC).", "r²SCAN+rVV10 single point, 3 runs (18 atoms): from 13 s (12 k-points) to 29 s (32 k-points, spin-polarised) on 4 vCPUs (Intel Xeon), summing to 67 s.", "r²SCAN+rVV10 relaxation (18 atoms, 32 k-points, 5 steps): 14 s on 16 vCPUs (Intel Xeon).", "r²SCAN+rVV10 single point with band energies, 2 runs (18 atoms, 32 k-points): 6 s (bands at 9 k-points) and 7 s (bands at 25 k-points) on 16 vCPUs (Intel Xeon).", "r²SCAN+rVV10+SOC single point with band energies, 2 runs (18 atoms, 12 k-points): 15 s (bands at 8 k-points) and 37 s (with a search for the band edges over many further k-points) on 16 vCPUs (Intel Xeon).", "Together these used 26 vCPU-minutes."]}}